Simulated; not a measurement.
{"formula": "C13H11Cl2NO2S", "space_group": "P-1", "property": "spin–orbit splittings at the band edges", "method": {"name": "r²SCAN with spin–orbit coupling", "program": "dft", "known_error": "In our tests on 11 semiconductors with no atom heavier than tellurium, r²SCAN's split-off energies were typically 5% under the measured ones (in Carrier and Wei, arXiv:cond-mat/0403409), while its gaps are usually too narrow, and its spin splittings have had only one test against measurement (Sakano et al., arXiv:1205.3005)."}, "notes": ["The bands, and so the gap, were made self-consistent with spin–orbit coupling, with no atom moved.", "The crystal has an inversion, which with time reversal keeps every level twofold, so no band's spins are split.", "Coordinates of k are in the reciprocal axes of the conventional cell.", "The remaining notes are on the crystal's structure and ground state.", "In a crystal of molecules, the gap in r²SCAN+rVV10 was typically 35 to 45% narrower than by G₀W₀ in our tests."], "structure": {"cell": {"a": 8.004, "b": 7.899, "c": 10.635, "alpha": 94.51, "beta": 97.1, "gamma": 106.05}, "sites": [["C", "2i", 0.0503, 0.2869, 0.048], ["C", "2i", 0.0639, 0.4537, 0.2469], ["C", "2i", 0.1173, 0.5725, 0.7777], ["C", "2i", 0.13, 0.7408, 0.9769], ["C", "2i", 0.1501, 0.3852, 0.1594], ["C", "2i", 0.2188, 0.6708, 0.8912], ["C", "2i", 0.2581, 0.0948, 0.3566], ["C", "2i", 0.2682, 0.9278, 0.313], ["C", "2i", 0.4169, 0.9618, 0.6531], ["C", "2i", 0.4129, 0.7028, 0.9278], ["C", "2i", 0.4254, 0.7937, 0.6079], ["C", "2i", 0.4104, 0.2325, 0.3972], ["C", "2i", 0.431, 0.8984, 0.3088], ["H", "2i", 0.1386, 0.5268, 0.336], ["H", "2i", 0.1321, 0.1178, 0.3627], ["H", "2i", 0.1636, 0.6875, 0.5289], ["H", "2i", 0.1487, 0.8197, 0.284], ["H", "2i", 0.2036, 0.819, 0.0647], ["H", "2i", 0.2909, 0.4061, 0.1786], ["H", "2i", 0.4045, 0.3619, 0.4346], ["H", "2i", 0.4437, 0.5778, 0.9368], ["H", "2i", 0.4426, 0.7688, 0.2772], ["H", "2i", 0.4582, 0.7866, 0.0189], ["H", "2i", 0.4884, 0.7672, 0.8572], ["O", "2i", 0.074, 0.3535, 0.5724], ["O", "2i", 0.3697, 0.4491, 0.706], ["N", "2i", 0.2717, 0.6512, 0.5643], ["S", "2i", 0.2123, 0.4881, 0.6541], ["Cl", "2i", 0.1501, 0.1952, 0.9363], ["Cl", "2i", 0.2142, 0.9966, 0.6611]], "relaxed_in": "r²SCAN+rVV10", "starting_structure": "a measured one from the Crystallography Open Database"}, "values": {"r²SCAN_gap_without_the_coupling_eV": 3.51, "r²SCAN_gap_with_the_coupling_eV": 3.51, "valence_top_at": "zone-boundary point k = (0.5, 0, 0)", "conduction_bottom_at": "zone-boundary point k = (−0.5, 0.5, 0.5)", "valence_spin_splitting_meV": 0, "valence_spin_splitting_coefficient_α_eV_Å": 0, "conduction_spin_splitting_meV": 0, "conduction_spin_splitting_coefficient_α_eV_Å": 0}, "ground_state": {"method": "r²SCAN+rVV10", "program": "dft", "energy_above_hull_meV_per_atom": 275, "magnetic_order": "none"}, "notes_on_the_results": {"notes": ["Without the coupling, neither edge is a threefold level that lies clear of the other bands, so no split-off energy is given.", "The remaining notes are on the crystal's structure and ground state.", "Its volume ends 6% smaller than in the measured structure from which it began. The calculation leaves out thermal and zero-point expansion."]}, "run_times": {"this_property": ["r²SCAN single point, 2 runs (60 atoms): 15 s (18 k-points) and 24 s (64 k-points) on 16 vCPUs (Intel Xeon).", "r²SCAN single point with band energies, 3 runs (60 atoms, 18 k-points): from 15 s (bands at 45 k-points) to 59 s (bands at 87 k-points) on 16 vCPUs, summing to 94 s.", "r²SCAN+SOC single point with band energies (60 atoms, 18 k-points, with a search for the band edges over many further k-points): 32 s on 16 vCPUs (Intel Xeon).", "Together these used 44 vCPU-minutes."]}}